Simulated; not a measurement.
{"formula": "Rb3Tl2I5", "space_group": "C2/m", "property": "point defect", "of": {"defect": "Ba on Tl's site"}, "method": {"name": "r²SCAN+rVV10 supercell at one k-point, searched from several starting structures in PBEsol, corrected for its size, and set against HSE06's band edges", "program": "VASP 6.6.1, with our DFT code for the band edges and the permittivity, and pydefect 0.10.1 for the correction"}, "notes": ["Charges from +1 to −1 were calculated, in a supercell of 50 atoms whose images lie 12.4 Å apart. There, at one mean-value k-point, away from Γ, VASP relaxed ten defect structures with PBEsol, and then, with r²SCAN+rVV10, the best at each charge that the defect held. A relaxation stops, often at its first step in the second functional, once it is predicted to gain under 4 meV more in the first or 8 meV in the second, and that gain is counted. One that runs out of steps may have up to 50 meV left. The size correction (after Kumagai and Oba) uses a static permittivity of 6.9 to 8.9 by axis.", "The remaining notes are on the crystal's structure and ground state.", "Without spin–orbit coupling, the gap in r²SCAN+rVV10 of a halide of Tl or Pb is typically about 10% too narrow.", "With spin–orbit coupling a gap in r²SCAN+rVV10 is usually too narrow, so it needn't be nearer the real one than the gap without."], "caution": "Some of these results are doubtful; see the notes after them.", "structure": {"cell": {"a": 16.777, "b": 5.072, "c": 12.377, "beta": 119.38}, "sites": [["Rb", "2a", 0, 0, 0], ["Rb", "4i", 0.2038, 0, 0.7958], ["Tl", "4i", 0.4021, 0, 0.5961], ["I", "2c", 0, 0, 0.5], ["I", "4i", 0.1962, 0, 0.3111], ["I", "4i", 0.402, 0, 0.1075]], "relaxed_in": "r²SCAN+rVV10", "starting_structure": "a calculated one from the Alexandria database"}, "values": {"host_band_gap_eV": 3.81, "stable_charges": [1, 0], "transition_levels": [{"charges": "+1/0", "above_valence_band_eV": 3.68, "below_conduction_band_eV": 0.13, "kind": "shallow donor"}], "formation_energy_with_fermi_level_at_valence_band_top_eV": {"+1": -1.71, "0": 1.96}, "formation_energy_with_fermi_level_in_mid_gap_eV": 0.19, "growth_for_these_energies": {"favours_the_defect": "most", "chemical_potentials_from_elements_at_0_K_eV": {"Ba": -3.44, "Tl": 0.0}, "in_equilibrium_with": ["the phases into which the crystal would decompose, in its place", "elemental Tl", "solid RbI from the Materials Project", "solid TlI from the Materials Project", "solid RbBa₂I₅ from the Materials Project"]}}, "ground_state": {"method": "r²SCAN+rVV10", "program": "our DFT code", "energy_above_hull_meV_per_atom": 13, "magnetic_order": "none"}, "notes_on_the_results": {"notes": ["Aligned by the mean electrostatic potential, HSE06's valence-band top lies 0.22 eV below r²SCAN+rVV10's, and its conduction-band bottom 0.19 eV above r²SCAN+rVV10's, whose gap is 3.40 eV with the supercell's settings. These values leave out spin–orbit coupling, which narrows the ground state's gap by 0.44 eV. Unless it is said below, a deep level stays put while those edges move, so its depth changes by that edge's shift.", "The level (+1/0) is shallow: no deeper state of its electron was found by a search that began in PBEsol, and a hydrogen-like model with a calculated band mass of 0.62 free-electron masses binds it by roughly 0.13 eV.", "At a charge of +1, it has 6 I at 3.44 to 3.47 Å, where Tl had 6 I at 3.52 Å.", "These energies put the crystal 13 meV per atom above its competing phases of other formulas, which is within the functional's error, so it is taken as level with them, which narrows the chemical potentials' range or fixes them.", "At a charge of −1 the extra electrons spread widely from each of the search's usual starting structures that settled in PBEsol, whose conduction band lies too low. So four distorted starting structures were relaxed again at a k-point where that band lies 0.14 eV higher. None gave a settled structure with those electrons localised in the gap. A DX centre isn't ruled out.", "I₂ is taken as no richer than at 1000 K and 1 bar, and all else is at 0 K. With the Fermi level less than 1.71 eV above the valence-band top its energy is below zero, so it would form until it had pushed the Fermi level back.", "By this method, one electron traps itself in the perfect crystal by 0.31 eV, which is more than a shallow level here binds it. So it may trap itself beside the defect too, and that level be deeper. Only the nearest neighbours are listed, so longer bonds may be left out. In such a compound of Tl, HSE06's gap may be too wide as well as too narrow, and the levels' depths err with it. The edges' error also passes into the formation energies of charged states, and of those with a shallow or localised carrier."], "on_the_method": {"known_error": "Twenty donors' levels were 0.15 eV from measured ones on average, but the seven deeper than 0.1 eV were 0.4 off and the worst 1.4; formation energies were 0.5 eV off for Schottky and Frenkel pairs, nearly all in halides, and a like calculation of neutral oxygen vacancies was 0.8 eV off."}}, "run_times": {"this_property": ["Our DFT code, r²SCAN single point, 2 runs (10 atoms): 10 s (20 k-points) and 22 s (108 k-points) on 4 vCPUs (Intel Xeon).", "Our DFT code, r²SCAN single point with band energies (10 atoms, 20 k-points, bands at 62 k-points): 12 s on 16 vCPUs (Intel Xeon).", "Our DFT code, r²SCAN single point with band energies, 2 runs (10 atoms): 16 s (54 k-points, bands at 4 k-points) and 44 s (20 k-points, bands at 44 k-points) on 4 vCPUs (Intel Xeon).", "Our DFT code, HSE06 single point with band energies (10 atoms, 16 k-points, bands at 4 k-points): 77 s on 16 vCPUs (AMD EPYC).", "Our DFT code, r²SCAN DFPT Γ-point phonons, permittivity and Born charges with their ground state (10 atoms, 20 k-points, further k-points of its own for the field's response): 71 s on 16 vCPUs (Intel Xeon).", "pydefect, finite-size charge corrections, 9 runs: 2 to 4 s each on 4 vCPUs, summing to 22 s.", "Its runs, timed or not, include those on the perfect crystal, and any on an element, but not those behind its hull of competing phases."]}}